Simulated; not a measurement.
{"formula": "Ba2CaPdO6", "space_group": "Fm-3m", "property": "optical response and colour of a metal", "method": {"name": "r²SCAN", "program": "dft", "known_error": "In our tests on 21 metals, its reflectance near 633 nm missed the measured one by 4 percentage points in the median, but by 19 to 28 in copper, TiN and AuAl₂, and in an earlier test by 38 in VN."}, "notes": ["The spectrum is that of independent particles, without local fields or spin–orbit coupling. The free electrons' damping isn't calculated, but taken as 0.1 eV. The transitions between bands are smeared by 0.1 eV, and their lifetimes, which would smooth peaks and dips, are left out.", "A reflectance is a flat surface's at normal incidence, and the colour is that of its mirror reflection in daylight. They and ε are means over polarisations. The film is free-standing and has that mean ε, and the sunlight is AM1.5G. The sphere is far smaller than the wavelength, and a value for a range is a mean over photon energy. The dip is the lowest clear local minimum from 390 to 750 nm, and its place is only rough.", "These are the figures of the magnetic order that is given, and can change much with that order. The plasma energy and colour can be far off if the moments are false.", "The lowest plasmon is taken as the first energy at which ε₁ rises through zero with an ε₂ under 2, or under 5 if that zero is sharp. The strongest peak of energy loss can lie far higher.", "The remaining notes are on the crystal's structure and ground state.", "Without a U, r²SCAN can turn an insulating oxide or halide with moments into a metal.", "r²SCAN can give a metal moments that are too large, or that the real one lacks, and can choose the wrong order."], "structure": {"cell": {"a": 8.362}, "sites": [["Ba", "8c", 0.25, 0.25, 0.25], ["Ca", "4a", 0, 0, 0], ["Pd", "4b", 0.5, 0.5, 0.5], ["O", "24e", 0.2674, 0, 0]], "relaxed_in": "r²SCAN", "starting_structure": "a calculated one from the Alexandria database"}, "values": {"unscreened_plasma_energy_of_free_electrons_eV": 1.35, "lowest_plasmon_eV": 1.37, "interband_onset_eV": null, "width_of_clear_window_above_plasmon_eV": 0.0, "reflectance_percent": {"450 nm": 15, "550 nm": 12, "633 nm": 5, "650 nm": 4}, "permittivity_at_633_nm": {"ε1": 2.6, "ε2": 0.04}, "dip_in_reflectance": {"wavelength_nm": 680, "reflectance_percent": 2}, "interband_ε2": {"0.5 eV": 8.8, "0.75 eV": 7.8, "1 eV": 6.6, "1.25 eV": 2.6, "1.5 eV": 1.8, "2 eV": 0.0, "3 eV": 0.76, "5 eV": 1.4}, "colour_CIELAB": {"L*": 40, "a*": -10, "b*": -10, "C*": 14}, "sunlight_absorbed_by_an_opaque_piece_percent": 77, "daylight_through_a_10_nm_film_percent": 95, "absorption_of_a_small_sphere_in_water_um2_per_um3": {"400 to 700 nm": 2.2, "700 to 1350 nm": 18}, "mean_interband_ε2_from_800_to_2500_nm": 5.3}, "ground_state": {"method": "r²SCAN", "program": "dft", "energy_above_hull_meV_per_atom": 91, "magnetic_order": "ferromagnetic"}, "notes_on_the_results": {"notes": ["With the transitions between bands, the lowest plasmon lies at 1.37 eV, where the mean ε₁ rises through zero and ε₂, with the free electrons' part, is 1.9.", "Up to 8 eV, the mean ε₂ of the transitions between bands has local peaks of 7.0 at 4.1 eV and 8.5 at 5.4 eV. It is already over 1 at 0.3 eV, the lowest energy that is looked at, so no onset is given. But it falls under 1 higher up. Counting only energies below 5 eV, it stays there longest from 1.73 eV, and that stretch ends at 3.06 eV. It is over 1 at the plasmon, so no clear window, in which it would stay under 1, opens there.", "Between 0.5 and 5 eV, a small sphere of it in water absorbs with its most prominent peak at 4.24 eV, where its cross-section for each volume is 50 μm² per μm³ and ε is 1.0 + 4.5i. The sphere's plasmon needs ε₁ near −3.5 and a small ε₂."]}, "run_times": {"this_property": ["r²SCAN single point with independent-particle optics (10 atoms, 9×9×9 k-mesh, 109 bands, k·p interpolation between the k-points, spin-polarised): 93 s on 4 vCPUs (Intel Xeon)."]}}